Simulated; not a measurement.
{"formula": "Sr3PbF8", "space_group": "I4/mmm", "property": "refractive index and optical absorption", "method": {"name": "r²SCAN by independent particles, moved to HSE06's gap, without excitons, local fields, phonons or spin–orbit coupling", "program": "dft", "known_error": "In our tests on 54 crystals with direct gaps over 1.2 eV, it missed the refractive index measured below the gap by 3% on average, while Abbe numbers were about a quarter too high, and absorption near the edge was often only half the measured."}, "notes": ["The onsets share the error of HSE06's gap. In our tests on ten halides of Tl or Pb, HSE06 without spin–orbit coupling missed the measured gap by 0.3 eV on average, either way.", "In our tests on five halides of Tl or Pb, HSE06's gap with the coupling was 0.4 to 1.0 eV narrower than the measured one.", "Coordinates of k are in the reciprocal axes of the conventional cell.", "The remaining notes are on the crystal's structure and ground state.", "Without spin–orbit coupling, the gap in r²SCAN of a halide of Tl or Pb is typically about 10% too narrow.", "With spin–orbit coupling a gap in r²SCAN is usually too narrow, so it needn't be nearer the real one than the gap without."], "caution": "Some of these results are doubtful; see the notes after them.", "values": {"refractive_index_at_long_wavelengths": 1.56, "electronic_permittivity": 2.44, "refractive_index_at_589_nm": 1.57, "birefringence_at_long_wavelengths": 0.0, "birefringence_at_589_nm": 0.0, "abbe_number": 59, "onset_of_direct_absorption_at_1_per_μm_eV": 7.11, "onset_above_band_gap_eV": 0.33, "onset_of_direct_absorption_at_10_per_μm_eV": 7.12, "direct_absorption_at_589_nm_per_μm": 0, "efficiency_of_an_ideal_solar_cell_0.5_μm_thick_by_direct_absorption_percent": 0.0}, "structure": {"cell": {"a": 5.824, "c": 11.646}, "sites": [["Sr", "2a", 0, 0, 0], ["Sr", "4d", 0, 0.5, 0.25], ["Pb", "2b", 0, 0, 0.5], ["F", "16m", 0.247, 0.247, 0.1264]], "relaxed_in": "r²SCAN", "starting_structure": "a calculated one, made by putting other elements into a structure from the Materials Project or the Crystallography Open Database and relaxing it with the learned potential PET-OMat"}, "ground_state": {"method": "r²SCAN", "program": "dft", "energy_above_hull_meV_per_atom": 0, "magnetic_order": "none"}, "notes_on_the_results": {"notes": ["Every transition is moved up by 0.97 eV, which makes the least direct gap 7.11 eV, as in HSE06. The band gap in HSE06 is 6.78 eV, and without phonons nothing is absorbed between the two.", "The transition across r²SCAN's least direct gap, at the zone-boundary point k = (0.5, 0, 0.5), is allowed: its Kane energy 2|p|²/m is 2.09 eV, as a mean over polarisations (2.7 across c and 0.81 along c).", "Up to 14 eV, the mean ε₂, smoothed by 0.1 eV, has peaks of 2.3 at 7.3 eV, 2.0 at 7.8 eV, 2.8 at 9.7 eV and 2.9 at 13.4 eV.", "Spin–orbit coupling, which is left out, narrows the least direct gap by 0.75 eV, and may move the onsets by as much."]}, "run_times": {"this_property": ["HSE06 single point with band energies (12 atoms, 32 k-points, bands at 4 k-points): 14 s on 16 vCPUs (AMD EPYC).", "r²SCAN single point with independent-particle optics (12 atoms, 75 k-points, 109 bands, k·p interpolation between the k-points): 24 s on 4 vCPUs (AMD EPYC).", "r²SCAN single point with independent-particle optics (12 atoms, 75 k-points, 1 k-point for the optics, 43 empty bands): 9 s on 4 vCPUs (AMD EPYC).", "Together these used 5.9 vCPU-minutes."]}}